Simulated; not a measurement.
{"formula": "MgTi2Rh3", "space_group": "P4/mmm", "property": "orbital make-up of the electronic states", "method": {"name": "r²SCAN, with Löwdin's projections of the states", "program": "our DFT code", "known_error": "In our tests on 61 crystals, our DFT code and VASP agreed within 0.05 eV on a centre and 1 point on a share nine times in ten, but another choice of orbitals often changes a share by 10 to 60% of itself, and typically moves a centre by 0.1 eV, or by 0.3 for an early metal's d and 0.7 for a metal's p."}, "notes": ["Our DFT code projects the states on free atoms' orbitals, made orthogonal by Löwdin's method, and our own script averages over energy, so counts and shares are approximate.", "A shell's centre is the mean energy of the middle 80% of its filled states, over all its element's atoms, and its marks are the means around their 10% and 90% points. Its count includes its share of the bonds, so a formally empty shell has one too.", "Energies are from the Fermi level, and states are counted down to −12 eV, or −17 for Ti 3d. A shell may have gaps between its marks, so its centre is a mean and needn't be a level. Weight in a distant band can pull a mark far out, and the centre too.", "Densities of states are of both spins, and are converged to about 5%, except beside narrow peaks and in dips. Those at the Fermi level are averaged over about 0.1 eV, so beside a steep edge they take in its tail.", "The rest of the states lies in shells that aren't named, such as most elements' outer s, or in no orbital, as between the atoms. Most metals' empty p shells aren't projected on, so their neighbours' counts and shares take in part of that weight."], "structure": {"cell": {"a": 3.108, "c": 9.207}, "sites": [["Mg", "1a", 0, 0, 0], ["Ti", "2g", 0, 0, 0.3307], ["Rh", "1d", 0.5, 0.5, 0.5], ["Rh", "2h", 0.5, 0.5, 0.1811]], "relaxed_in": "r²SCAN", "starting_structure": "a calculated one from the Open Quantum Materials Database"}, "values": {"filled_shells": {"Ti 3d": {"electrons_per_atom": 2.7, "centre_eV": -3.13, "lower_mark_eV": -5.0, "upper_mark_eV": -0.7}, "Rh 4d": {"electrons_per_atom": 8.4, "centre_eV": -3.43, "lower_mark_eV": -4.9, "upper_mark_eV": -1.9}}, "states_at_the_fermi_level_per_eV_per_atom": 0.59, "mean_states_per_eV_per_atom_in_ranges_from_the_fermi_level": {"−1.5 to 0 eV": 0.34, "−0.3 to 0 eV": 0.46, "0 to 0.3 eV": 1.01, "0 to 1.5 eV": 1.31}, "shares_at_the_fermi_level_percent": {"Ti 3d": 50, "Rh 4d": 38, "the rest": 12}, "states_at_the_fermi_level_per_eV_per_atom_of_its_element": {"Ti 3d": 0.9, "Rh 4d": 0.45}}, "ground_state": {"method": "r²SCAN", "program": "our DFT code", "energy_above_hull_meV_per_atom": 6, "magnetic_order": "none"}, "notes_on_the_results": {"notes": ["Within 1.5 eV of the Fermi level the density of states, per eV and atom and averaged over about 0.1 eV, is highest (1.67) at +0.45 eV. Within 1.5 eV of the Fermi level it is lowest (0.19) at −0.50 eV."]}, "run_times": {"this_property": ["Our DFT code, r²SCAN single point with density of states (6 atoms, 484 k-points, 3,087-point k-mesh for the density of states): 28 s on 4 vCPUs (AMD EPYC)."]}}